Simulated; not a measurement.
{"formula": "As2Se3", "space_group": "C2/m", "property": "point defect", "of": {"defect": "Se on As's site", "site": ["As", "4i", 0.1154, 0, 0.4328]}, "method": {"name": "HSE06 supercell at one k-point, with the atoms relaxed from where r²SCAN+rVV10 left them after a search in PBEsol, and corrected for its size, with r²SCAN+rVV10's changes of energy in a larger supercell of 100 atoms", "program": "VASP 6.6.1, with our DFT code for the band gap and the permittivities, and pydefect 0.10.1 for the correction", "known_error": "This sort of defect wasn't checked systematically, but donors' levels deeper than 0.1 eV were 0.3 eV from measured ones on average, and anion vacancies' 0.5 eV; those tests had no larger supercell and no relaxation in the hybrid."}, "notes": ["Only the nearest neighbours are listed, so longer bonds may be left out. An element's sites are numbered in the order in which the structure lists them.", "The remaining notes are on the crystal's structure and ground state.", "The measured crystal that matches it was made under high pressure, and may be only metastable at normal pressure.", "A real form can lie above another if it is made at high pressure or temperature. DFT can also misrank two forms, as r²SCAN puts rutile above anatase, and hcp Co above bcc."], "caution": "The crystal's structure or ground state is in some doubt; see the notes after the results.", "values": {"host_band_gap_eV": 1.01, "stable_charges": [1, 0, -1], "transition_levels": [{"charges": "+1/0", "above_valence_band_eV": 0.45, "below_conduction_band_eV": 0.56}, {"charges": "0/-1", "above_valence_band_eV": 0.71, "below_conduction_band_eV": 0.3}], "capture_of_a_carrier": {"charge_before": 1, "captures": "electron", "zero_phonon_line_eV": 0.56, "relaxation_energy_eV": 0.62, "mean_phonon_energy_meV": 12, "huang_rhys_factor": 52.0, "classical_barrier_to_nonradiative_capture_eV": 0.0, "emission_peak_if_radiative_eV": null, "emission_width_at_300_K_eV": null}}, "structure": {"cell": {"a": 13.679, "b": 3.734, "c": 9.503, "beta": 94.74}, "sites": [["As", "4i", 0.1154, 0, 0.4328], ["As", "4i", 0.2955, 0, 0.8623], ["Se", "4i", 0.1309, 0, 0.9661], ["Se", "4i", 0.2728, 0, 0.3346], ["Se", "4i", 0.4665, 0, 0.7111]], "relaxed_in": "r²SCAN+rVV10", "starting_structure": "a measured one from the Crystallography Open Database"}, "ground_state": {"method": "r²SCAN+rVV10", "program": "our DFT code", "energy_above_hull_meV_per_atom": 14, "magnetic_order": "none"}, "notes_on_the_results": {"notes": ["Charges from +1 to −1 were calculated, in a supercell of 50 atoms whose images lie 9.5 Å apart. There, at one mean-value k-point, away from Γ, VASP relaxed 27 defect structures with PBEsol, and then, with r²SCAN+rVV10, the best at each charge that the defect held. A relaxation stops, often at its first step in the second functional, once it is predicted to gain under 4 meV more in the first or 8 meV in the second, and that gain is counted. One that runs out of steps may have up to 50 meV left. The size correction (after Kumagai and Oba) uses a static permittivity of 13 to 99 by axis. Each of two sites of As had its own search through the charges. The numbers here are for the site As1, on which the defect costs least in r²SCAN+rVV10, to within 0.05 eV, at a charge of 0.", "VASP then relaxed the perfect cell and three of the defect's structures in HSE06, on the same lattice but without dispersion forces. The perfect cell's atoms moved by up to 0.03 Å, which gained 0.11 eV, and the defect's structures were given the same moves beforehand. The valence-band top is the perfect cell's highest level, moved by r²SCAN's step from its k-point to the true top. The gap of 1.01 eV is HSE06's by our DFT code on r²SCAN's structure, less the 0.05 eV by which relaxing narrowed it at the cell's k-point.", "With r²SCAN+rVV10, VASP also relaxed the states that are stable or nearly so in a larger supercell, of 100 atoms whose images lie 13.7 Å apart, and corrected them likewise. That changed their energies by +0.06 eV at +1, +0.10 eV at 0 and +0.32 eV at −1. HSE06 wasn't run in that cell, and its energies at those charges are given the same changes. A still larger cell might move a level by up to as much again, either way.", "As the Fermi level rises through the gap, the defect's charge goes from +1 to 0, then −1. (+1/0) lies 0.45 eV above the valence-band top and 0.56 eV below the conduction-band bottom. (0/−1) lies 0.71 eV above the valence-band top and 0.30 eV below the conduction-band bottom.", "Counting from the valence-band top, the study from r²SCAN+rVV10's energies, in HSE06's gap of 1.06 eV on r²SCAN's structure, has (+1/0) at 0.40 eV; (0/−1) at 0.69 eV.", "At a charge of +1, it has 3 Se at 2.34 to 2.44 Å, where As had 3 Se at 2.40 to 2.50 Å. At a charge of 0, with one unpaired electron and 54% of the atoms' spin on two Se, it has 2 Se at 2.30 to 2.38 Å, where As had 3 Se at 2.40 to 2.50 Å, and lies 0.6 Å off the site. At a charge of −1, it has 3 Se at 2.34 to 2.72 Å, where As had 3 Se at 2.40 to 2.50 Å, and lies 0.9 Å off the site.", "The defect's own relaxation in HSE06 gained 0.02 eV at +1, 0.06 eV at 0 and 0.03 eV at −1.", "At a charge of +1 the defect can capture an electron from the conduction-band bottom, which frees 0.56 eV. The atoms then move, by 12.1 amu^½ Å in mass-weighted distance, and give 0.62 eV to phonons, which is more than that, so it gives off no light. Of that relaxation, 0.05 eV is the correction for the cell's size, mostly for the ions' polarisation beyond it. The motion and its forces are only those within the cell. By the forces that set off that motion, the phonons' mean energy is 12 meV, and so the Huang–Rhys factor is 52. The two states' parabolas cross 0.00 eV up, which is the classical barrier to capture without light. Any error in HSE06's gap passes into these energies. Stiff modes rule the phonons' mean energy, so the Huang–Rhys factor is a lower bound. In our one test, HSE06 put the emission of C in GaN 0.6 eV too low.", "The levels on the other site are only for information, and are from r²SCAN+rVV10's energies in the first supercell, counted from HSE06's valence-band top. On As2 it costs 0.19 eV more in mid-gap, and has (+1/−1) at 0.52 eV.", "The remaining notes are on the crystal's structure and ground state.", "The crystal lies 14 meV per atom above another structure of this formula, a measured one (COD 9011471) in space group P2_1/c, whose strongest bonds, judged by their lengths, form layers.", "At its size, the gap in r²SCAN+rVV10 is typically 20 to 40% too narrow, by our tests, and can be under half the real one."]}, "run_times": {"this_property": ["Our DFT code, r²SCAN single point, 2 runs (10 atoms): 6 s (40 k-points) and 14 s (160 k-points) on 4 vCPUs (AMD EPYC).", "Our DFT code, r²SCAN single point with band energies, 2 runs (10 atoms, 108 k-points): 7 s (bands at 67 k-points) and 11 s (bands at 157 k-points) on 16 vCPUs (AMD EPYC).", "Our DFT code, r²SCAN single point with band energies, 5 runs (10 atoms): from 9 s (108 k-points, bands at 10 k-points) to 18 s (108 k-points, bands at 55 k-points) on 4 vCPUs (AMD EPYC), summing to 65 s.", "Our DFT code, HSE06 single point with band energies (10 atoms, 81 k-points, bands at 13 k-points): 4.7 min on 16 vCPUs (AMD EPYC).", "Our DFT code, r²SCAN DFPT Γ-point phonons, permittivity and Born charges with their ground state (10 atoms, 108 k-points, 450-point k-mesh for the density and further k-points of its own for the field's response): 3.0 min on 16 vCPUs (AMD EPYC).", "pydefect, finite-size charge corrections, 29 runs: 2 to 4 s each on 4 vCPUs, summing to 81 s.", "Its runs, timed or not, include those on the perfect crystal, and the semilocal search for the defect's structures."]}}